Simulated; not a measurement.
{"formula": "Li2FeV(PO4)2F2", "space_group": "P-1", "property": "magnetic ground state among collinear orders", "method": {"name": "r²SCAN+U (U = 2.5 eV on Fe and 1 eV on V)", "program": "dft", "known_error": "On oxides and halides with a U in our tests, it told rightly whether a magnet has a net moment or is an antiferromagnet in 158 of 184, missed measured ordered moments by 0.3 μB on average, and gave an order to 10 of 11 that really have none. Its competing phases and elements may have used any of our builds. Put on one zero, their energies agreed within 0.13 meV per atom in nine of ten, but about one magnetic run in fifty ended in another state."}, "notes": ["The moments are spins alone, and a site's is that within a sphere whose radius is about 0.4 of its atom's shortest bond.", "A label such as O2 counts that element's sites, in the structure's order.", "In our tests on oxides, the gap in r²SCAN with a U missed measured ones by 0.5 eV on average, and was about as often too wide as too narrow."], "caution": "Some of these results are doubtful; see the notes after them.", "values": {"magnetic_order": "antiferromagnetic", "kind_of_order_is_decided_in_this_method": true, "net_moment_μB_per_formula_unit": 0.0, "site_moments_μB": {"Fe": [4.07, -4.07], "V": [1.53, -1.53], "O2": [0.07, -0.07], "O3": [0.06, -0.06], "F": [0.05, -0.05]}, "list_of_orders": [{"order": "the ground state's order (spins opposed in all of the Fe–V pairs at 3.65 Å, none of the Fe–Fe pairs at 5.15 Å and all at 5.31 Å)", "energy_meV_per_magnetic_atom": -18.0}, {"order": "Fe opposed to V (spins opposed in all of the Fe–V pairs at 3.65 Å, none of the Fe–Fe pairs at 5.15 Å and none at 5.31 Å)", "energy_meV_per_magnetic_atom": -14.1}, {"order": "spins opposed in all of the Fe–V pairs at 3.65 Å, all of the Fe–Fe pairs at 5.15 Å and all at 5.31 Å", "energy_meV_per_magnetic_atom": -13.7}, {"order": "parallel spins", "energy_meV_per_magnetic_atom": 0}]}, "structure": {"cell": {"a": 5.145, "b": 5.311, "c": 7.283, "alpha": 106.95, "beta": 108.61, "gamma": 98.01}, "sites": [["Li", "2i", 0.2695, 0.6182, 0.6856], ["Fe", "1a", 0, 0, 0], ["V", "1b", 0, 0, 0.5], ["P", "2i", 0.3219, 0.6405, 0.2638], ["O", "2i", 0.1234, 0.6628, 0.3879], ["O", "2i", 0.2479, 0.7847, 0.1095], ["O", "2i", 0.3128, 0.3406, 0.1606], ["O", "2i", 0.3688, 0.2397, 0.5778], ["F", "2i", 0.1334, 0.9299, 0.7655]], "relaxed_in": "r²SCAN+U (U = 2.5 eV on Fe and 1 eV on V)", "starting_structure": "a calculated one from the Alexandria database"}, "ground_state": {"method": "r²SCAN+U", "program": "dft", "energy_above_hull_meV_per_atom": 0}, "notes_on_the_results": {"notes": ["By their coarse meshes of k-points, the list's energies can be several meV off.", "Spins are opposed in all of the Fe–V pairs at 3.64 Å and in none of the Fe–Fe pairs at 5.14 Å. The spins form alternating (0 1 −2) layers, 3.3 Å apart.", "This is the lowest state found from 13 collinear starts. The list's distances and energies, per Fe or V atom, are from rougher runs with fewer k-points, on the structure relaxed from parallel spins. With the two compared states relaxed and with the full k-points, this state lies 18.4 meV per Fe or V atom below parallel spins. The list leaves out further states, from −12.1 up.", "The electrons with a U may settle in several states, and this is the lowest that a search found in this cell."]}}